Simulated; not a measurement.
{"formula": "MgZn4O5", "space_group": "P3m1", "property": "band gap under pressure", "method": {"name": "r²SCAN, from cells of slightly less and more volume with the shape and atoms relaxed, at 0 K", "program": "dft", "known_error": "In our tests of r²SCAN on nine mostly stiff crystals without moments, the gap's dE/d ln V was on average 1.0 eV from the measured one and its dE/dP 7 meV per GPa, though a soft crystal's error per GPa can be many times that."}, "notes": ["The remaining notes are on the crystal's structure and ground state.", "The gap of an oxide of Zn, Cd, In or tetravalent Sn in r²SCAN is often half the real one."], "values": {"gap_slope_with_pressure_meV_per_GPa": 9.8, "gap_slope_with_log_volume_eV": -1.42, "least_direct_gap_slope_with_log_volume_eV": -1.42, "hydrostatic_bulk_modulus_GPa": 145}, "structure": {"cell": {"a": 3.245, "c": 25.895}, "sites": [["Mg", "1a", 0, 0, 0], ["Mg", "1a", 0, 0, 0.1993], ["Zn", "1a", 0, 0, 0.3981], ["Zn", "1a", 0, 0, 0.5985], ["Zn", "1a", 0, 0, 0.799], ["Zn", "1b", "1/3", "2/3", 0.0984], ["Zn", "1b", "1/3", "2/3", 0.2978], ["Zn", "1b", "1/3", "2/3", 0.4983], ["Zn", "1b", "1/3", "2/3", 0.6988], ["Zn", "1b", "1/3", "2/3", 0.8992], ["O", "1a", 0, 0, 0.1229], ["O", "1a", 0, 0, 0.3215], ["O", "1a", 0, 0, 0.522], ["O", "1a", 0, 0, 0.7224], ["O", "1a", 0, 0, 0.9235], ["O", "1b", "1/3", "2/3", 0.0221], ["O", "1b", "1/3", "2/3", 0.2214], ["O", "1b", "1/3", "2/3", 0.4218], ["O", "1b", "1/3", "2/3", 0.6222], ["O", "1b", "1/3", "2/3", 0.8227]], "relaxed_in": "r²SCAN", "starting_structure": "a calculated one from the Materials Project"}, "ground_state": {"method": "r²SCAN", "program": "dft", "energy_above_hull_meV_per_atom": 22, "band_gap_eV": 1.46, "magnetic_order": "none"}, "notes_on_the_results": {"notes": ["With 2% less and more volume (steps of 0.02 in ln V), and the shape and atoms relaxed, the pressure changes by +3.02 and −2.77 GPa, which is a bulk modulus of 145 GPa. Each 1% of volume changes a by 0.32% and c by 0.36%.", "The r²SCAN gap changes by +28 meV when squeezed and by −29 meV when stretched, so dE/d ln V is −1.42 eV and dE/dP is 9.8 meV per GPa.", "The gap stays direct, so the least direct gap has nearly the same slope."]}, "run_times": {"this_property": ["r²SCAN relaxation in a fixed cell, 5 runs (20 atoms, 225 k-points): from 9 s (1 step) to 30 s (7 steps) on 16 vCPUs (AMD EPYC), summing to 99 s.", "r²SCAN single point with band energies, 3 runs (20 atoms, 49 k-points, bands at 26 k-points): 17 s each on 4 vCPUs (AMD EPYC), summing to 51 s.", "Together these used 30 vCPU-minutes."]}}